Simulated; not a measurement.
{"formula": "Ba2Sb3", "space_group": "Immm", "property": "plasma frequency and Fermi velocity", "method": {"name": "r²SCAN+rVV10", "program": "The DFT code and BoltzTraP2 26.3.1", "known_error": "In our tests on 28 metals, its plasma frequencies missed the measured ones by 13% in the median and were mostly too high, most of all in the magnets Fe and FeSn, at 1.7 and 2.6 times the measured."}, "notes": ["BoltzTraP2 interpolated the bands from 1408 irreducible k-points. The sums over the Fermi surface are at 300 K, without spin–orbit coupling. The plasma frequency is Drude's, unscreened. All electrons are taken to have one mean free path λ, which isn't calculated. Correlations that make electrons heavier are left out."], "caution": "The crystal's structure or ground state is in some doubt; see the notes after the results.", "structure": {"cell": {"a": 4.636, "b": 7.645, "c": 10.079}, "sites": [["Ba", "4i", 0, 0, 0.275], ["Sb", "2b", 0, 0.5, 0.5], ["Sb", "4g", 0, 0.297, 0]], "relaxed_in": "r²SCAN+rVV10", "starting_structure": "a calculated one from the Alexandria database"}, "values": {"plasma_frequency_eV": 3.82, "rms_fermi_velocity_1e5_m_per_s": 6.96, "resistivity_times_mean_free_path_1e-16_ohm_m2": 26.5, "lowest_plasma_frequency_eV": 0.67, "highest_plasma_frequency_eV": 5.92, "resistivity_times_mean_free_path_along_best_axis_1e-16_ohm_m2": 11.9, "resistivity_times_mean_free_path_along_worst_axis_1e-16_ohm_m2": 447}, "ground_state": {"method": "r²SCAN+rVV10", "program": "dft", "energy_above_hull_meV_per_atom": 39, "magnetic_order": "none"}, "notes_on_the_results": {"notes": ["The plasma frequency is 5.92 eV along b, 2.87 along a and 0.67 along c, with a root mean square of 3.82. On their own k-mesh, these sums have 0.41 states per eV and atom at the Fermi level.", "The resistivity times λ is 11.9 × 10⁻¹⁶ Ω m² along b, 37.2 along a and 447 along c, with a harmonic mean of 26.5.", "The remaining notes are on the crystal's structure and ground state.", "The crystal lies 39 meV per atom above another structure of this formula, one from the Materials Project in space group P2_1/c."]}, "run_times": {"this_property": ["r²SCAN+rVV10 single point with band energies (5 atoms, 288 k-points, bands at 78 k-points): 15 s on 4 vCPUs (Intel Xeon).", "r²SCAN+rVV10 single point with band energies, 6 runs (5 atoms, 288 k-points): from 5 s (bands at 320 k-points) to 24 s (bands at 1,408 k-points) on 16 vCPUs, summing to 69 s.", "BoltzTraP2, band interpolation and Boltzmann transport, 4 runs (5 atoms, 3 bands): from 6 s (200 irreducible k-points) to 13 s (1,408 irreducible k-points) on 4 vCPUs (AMD EPYC), summing to 36 s.", "Together these used 22 vCPU-minutes."]}}